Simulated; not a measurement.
{"series": "The residual resistivity of Ir (fcc) with Ag on sites of Ir", "what_changes": "their number", "about": "These values are gathered from the members' own records, and the series may have further members that aren't given here. A pair of members is compared in the methods that have both. The methods disagree on it if two put it in opposite orders, each by more than any stated margin, and it's otherwise too close to tell if one is within that margin. Signs are counted likewise. A percentage is null where the mean size is within the margin. Agreement between methods doesn't show that they're right.", "quantities": [{"quantity": "the residual resistivity, in µΩ·cm", "methods_and_checks": ["The Kubo–Greenwood formula on plane-wave DFT in VASP, with our own extrapolation from an added scattering rate η to none, in three random supercells of about 200 sites, with their atoms at rest after relaxations by a learned potential and then PBEsol. The cells' scatter leaves a value unsure by several per cent or more, in all the methods alike, so close members' order is unsure. We didn't calculate whether a crystal would hold so much disorder. We compared about 680 of our results with about 3 defects for each 100 sites, in PBEsol, with the dilute limit by another method and program, which they needn't match exactly. In hosts with ample carriers, about 530 defects with no spin gave a median of 0.99 times that limit, with four fifths between 0.78 and 1.22 times, and all between 0.3 and 2.5. Another 70 weak scatterers, whose limit is under 5 µΩ·cm, gave 0.8 to 2.3 times, and 34 that were run with spin 0.2 to 1.9. In semimetals and other hosts with few carriers, 46 gave 0.1 to 3.3 times. That leaves out the cases that we call unresolved and ten whose guests lay in another place, and no larger amount was compared. The functionals share these errors, so their spread is no bound on them. This method narrowly passed its lab check on crystals. r²SCAN (or PBEsol, for three with moments) was off by a factor of 1.32 on average, where our limit for passing is 1.35, against the measured residual resistivities of 21 crystals with 2 to 26% of vacancies or solutes. It gave 0.6 to 1.3 times the measured value, but 3.5 times for one nitride whose perfect crystal is unstable. It put in the right order all ten pairs that differ only in amount, and whose measured values differ by over 20%. None had interstitials or exchanged atoms, and none was of NiAl, TiN, Ru, Mo, Rh or Ir."], "members": [{"member": "2.9 for each 100 of all its sites", "r²SCAN": 9.5, "PBEsol": 9.3, "LDA": 9.1}, {"member": "5.8 for each 100 of all its sites", "r²SCAN": 19.6, "PBEsol": 18.8, "LDA": 18.6}, {"member": "12.0 for each 100 of all its sites", "r²SCAN": 38.6, "PBEsol": 37.2, "LDA": 36.6}], "agreement": {"margin": 2.0, "all methods": {"on_each_member's_sign": {"agree": 3, "disagree": 0}, "on_each_pair's_order": {"agree": 3, "disagree": 0}}, "PBEsol against r²SCAN": {"on_each_member's_sign": {"agree": 3, "disagree": 0}, "on_each_pair's_order": {"agree": 3, "disagree": 0}, "mean_difference": -0.8, "mean_absolute_difference_as_percent_of_the_mean_size": 3.5, "mean_absolute_difference_in_changes_between_members_as_percent_of_their_mean_size": 4.1}, "LDA against r²SCAN": {"on_each_member's_sign": {"agree": 3, "disagree": 0}, "on_each_pair's_order": {"agree": 3, "disagree": 0}, "mean_difference": -1.13, "mean_absolute_difference_as_percent_of_the_mean_size": 5.0, "mean_absolute_difference_in_changes_between_members_as_percent_of_their_mean_size": 5.5}}}]}